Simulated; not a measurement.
{"formula": "La(OH)2Cl", "space_group": "Pnma", "property": "band gap", "method": {"name": "HSE06, without phonons or spin–orbit coupling, but for the values that name the coupling", "program": "dft"}, "values": {"band_gap_eV": 6.33, "gap_type": "direct", "valence_top_at": "Γ", "conduction_bottom_at": "Γ", "least_direct_gap_eV": 6.33, "band_gap_with_spin_orbit_eV": 6.3}, "structure": {"cell": {"a": 12.691, "b": 3.986, "c": 6.326}, "sites": [["La", "4c", 0.0671, 0.25, 0.2465], ["O", "4c", 0.0419, 0.25, 0.6364], ["O", "4c", 0.4171, 0.25, 0.4999], ["H", "4c", 0.11, 0.25, 0.7053], ["H", "4c", 0.3479, 0.25, 0.4363], ["Cl", "4c", 0.2755, 0.25, 0.9373]], "relaxed_in": "r²SCAN", "starting_structure": "a guess, made by putting other elements into another crystal's structure, and relaxing or resizing it with learned potentials"}, "ground_state": {"method": "r²SCAN", "program": "dft", "energy_above_hull_meV_per_atom": 0, "band_gap_eV": 5.09, "magnetic_order": "none"}, "notes_on_the_results": {"notes": ["The gap with spin–orbit coupling is HSE06's, less the 0.03 eV that the coupling takes from the gap in r²SCAN on this structure."], "on_the_method": {"known_error": "In our tests on 19 crystals other than halides to which it gave over 6 eV, HSE06 missed the measured gap, mostly an edge of absorption, by 0.65 eV on average, and was usually too narrow."}}, "run_times": {"this_property": ["HSE06 single point with band energies (24 atoms, 30 k-points, bands at 6 k-points): 10 s on 16 vCPUs (AMD EPYC).", "r²SCAN+SOC single point with band energies (24 atoms, 30 k-points, with a search for the band edges over many further k-points): 24 s on 16 vCPUs (Intel Xeon).", "Together these used 9.1 vCPU-minutes.", "Of these, the runs added for a study of the band edges with spin–orbit coupling (methods run: r²SCAN+SOC) used 6.4 vCPU-minutes.", "A calculation may also rest on runs that weren't added for it."]}}